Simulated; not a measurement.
{"material": "amorphous Nb₀.₉Y₀.₁O₂.₄ on InAs", "family": "amorphous insulators on silicon, germanium and other cubic channels", "design": {"channel": "InAs", "host": "Nb", "guest": "Y", "share": 0.1, "nitrogen": 0}, "what": "one periodic stack of amorphous Nb₀.₉Y₀.₁O₂.₄ and InAs(001), with two interfaces", "formula": "In48Nb38Y4As40O113", "method": "A stack is periodic, with two abrupt interfaces on InAs(001), and has no native oxide, interlayer, hydrogen or fixed charge. Both of the channel's faces end in In. The insulator has just enough extra anions to take the electrons of the faces' cut bonds. The insulator was melted and quenched between the faces by the learned potential PET-MAD, with every mass set to 25 u, under restraints that keep the channel whole, its back bonds free of anions, the anions apart and the film unpolarised. Then r²SCAN relaxed it for up to about eight steps at one k-point, with the channel's inner planes held, and lined up the two sides by the potentials at their atoms. The insulator's edges are medians over 6 cells of the glass alone, which PET-MAD quenched and r²SCAN relaxed. They are from PBE0 with 1/ε∞ of exact exchange, in one snapshot of PET-MAD's zero-point and 300 K vibrations. The channel's edges are HSE06's at r²SCAN's lattice, with the valence edge raised as spin–orbit coupling raises r²SCAN's. The code is our DFT code, but for the channel's lattice and spin–orbit shift and the glass's ε∞, which are VASP's.", "check_against_measurements": {"summary": "This method failed its check, against internal photoemission from one group on 12 channels and photoemission from seven groups on silicon. Between channels, a change in the insulator's conduction edge over the channel's valence edge was 0.68 eV off (root mean square), where 0.5 was allowed and predicting no change gives 0.70. A change of insulator was 0.69 eV off for electrons, against 0.64, and 0.87 for holes, against 0.92. Without silica, both were about twice as far off as predicting no change. Against internal photoemission, the conduction edges of insulators other than silica lay 0.5 eV too low on silicon, on average, and 0.5 eV too high on germanium. Barriers for holes were 0.7 eV too high on average, and Al₂O₃'s and HfO₂'s on silicon 0.9 to 2.3 eV too high. Nine of the alloy channels weren't compared, SiGe among them. The channel's gap, which the barrier for electrons subtracts, is unchecked, as are the density, the permittivity and the bonds.", "properties": {}}, "caveats": ["The potential feels no long-range field, and it sets where the ions near the interface end up, and so the interface's dipole. Melting eight pairs again in r²SCAN moved their mean barriers by up to 0.7 eV, and the standard errors leave that out.", "A stack has a gap if r²SCAN gives it over 0.3 eV at its one k-point. The others are averaged in, and the mean is unsound if they are the majority.", "By our own rule, a cell is partly crystallised if its cations' strongest Bragg peak is over half a perfect crystal's. Glassy ones have 0.15 to 0.4 of it, and some lie between.", "The hybrid's gaps of these glasses can miss those of real films by about 2 eV either way. Silica's is 9.9 eV against a measured 8.9 (Afanas'ev and Stesmans, 2000)."], "this_stack": {"electron_barrier_ev": 2.375, "hole_barrier_ev": 2.902, "r2scan_gap_at_one_k_point_ev": 1.298}, "mean_of_all_stacks": {"electron_barrier_ev": 2.143, "hole_barrier_ev": 3.132, "percent_with_a_gap": 100.0}, "partly_crystallised": false, "strongest_bragg_peak_of_the_cations": 0.231, "mean_atom_of_the_channel_faces": {"bonds_to_insulator_anions": 2.375, "bonds_to_insulator_cations": 0.125, "bonds_along_the_face": 0.0, "share_with_under_four_bonds": 0.062}, "largest_force_left_ev_angstrom": 0.642, "quench_ps": 14.1, "structure_from_learned_potential": {"lattice_angstrom": [[12.219, 0.0, 0.0], [0.0, 12.219, 0.0], [0.0, 0.0, 35.747]], "sites_fractional": [["In", 0.0281, 0.0104, 0.4227], ["In", 0.2411, 0.2636, 0.4234], ["In", 0.0176, 0.5283, 0.4307], ["In", 0.2443, 0.7259, 0.4359], ["In", 0.5393, 0.0552, 0.4276], ["In", 0.7794, 0.2454, 0.429], ["In", 0.5159, 0.5005, 0.426], ["In", 0.7059, 0.7136, 0.417], ["As", 0.1191, 0.3918, 0.3837], ["As", 0.3828, 0.1416, 0.3856], ["As", 0.1428, 0.867, 0.3875], ["As", 0.3784, 0.627, 0.3875], ["As", 0.6407, 0.369, 0.3856], ["As", 0.884, 0.1204, 0.3825], ["As", 0.6226, 0.8906, 0.387], ["As", 0.8769, 0.6282, 0.385], ["In", 0.0046, 0.2556, 0.3413], ["In", 0.2568, 0.004, 0.3435], ["In", 0.0047, 0.7558, 0.3428], ["In", 0.2556, 0.5074, 0.3421], ["In", 0.5083, 0.2596, 0.3411], ["In", 0.7525, 0.0007, 0.3409], ["In", 0.4965, 0.7537, 0.3431], ["In", 0.7524, 0.4998, 0.3416], ["As", 0.125, 0.125, 0.2991], ["As", 0.375, 0.375, 0.2991], ["As", 0.125, 0.625, 0.2991], ["As", 0.375, 0.875, 0.2991], ["As", 0.625, 0.125, 0.2991], ["As", 0.875, 0.375, 0.2991], ["As", 0.625, 0.625, 0.2991], ["As", 0.875, 0.875, 0.2991], ["In", 0.0, 0.0, 0.2564], ["In", 0.25, 0.25, 0.2564], ["In", 0.0, 0.5, 0.2564], ["In", 0.25, 0.75, 0.2564], ["In", 0.5, 0.0, 0.2564], ["In", 0.75, 0.25, 0.2564], ["In", 0.5, 0.5, 0.2564], ["In", 0.75, 0.75, 0.2564], ["As", 0.125, 0.375, 0.2136], ["As", 0.375, 0.125, 0.2136], ["As", 0.125, 0.875, 0.2136], ["As", 0.375, 0.625, 0.2136], ["As", 0.625, 0.375, 0.2136], ["As", 0.875, 0.125, 0.2136], ["As", 0.625, 0.875, 0.2136], ["As", 0.875, 0.625, 0.2136], ["In", 0.0, 0.25, 0.1709], ["In", 0.25, 0.0, 0.1709], ["In", 0.0, 0.75, 0.1709], ["In", 0.25, 0.5, 0.1709], ["In", 0.5, 0.25, 0.1709], ["In", 0.75, 0.0, 0.1709], ["In", 0.5, 0.75, 0.1709], ["In", 0.75, 0.5, 0.1709], ["As", 0.125, 0.125, 0.1282], ["As", 0.375, 0.375, 0.1282], ["As", 0.125, 0.625, 0.1282], ["As", 0.375, 0.875, 0.1282], ["As", 0.625, 0.125, 0.1282], ["As", 0.875, 0.375, 0.1282], ["As", 0.625, 0.625, 0.1282], ["As", 0.875, 0.875, 0.1282], ["In", 0.9963, 0.0045, 0.0851], ["In", 0.2469, 0.252, 0.0857], ["In", 0.9968, 0.5014, 0.0875], ["In", 0.2457, 0.757, 0.0851], ["In", 0.5011, 0.9986, 0.0855], ["In", 0.7357, 0.2634, 0.0859], ["In", 0.5007, 0.5005, 0.0835], ["In", 0.7474, 0.7512, 0.085], ["As", 0.1228, 0.3863, 0.043], ["As", 0.3729, 0.1264, 0.0448], ["As", 0.1213, 0.8847, 0.0424], ["As", 0.3871, 0.6459, 0.045], ["As", 0.6406, 0.3982, 0.0377], ["As", 0.8633, 0.1356, 0.0447], ["As", 0.6215, 0.8713, 0.0411], ["As", 0.8808, 0.6292, 0.0436], ["In", 0.9592, 0.2939, 0.008], ["In", 0.2646, 0.9936, 0.9988], ["In", 0.0211, 0.7383, 0.9993], ["In", 0.2369, 0.5427, 0.0093], ["In", 0.522, 0.245, 0.0092], ["In", 0.7444, 0.0053, 0.002], ["In", 0.4818, 0.7811, 0.9899], ["In", 0.7728, 0.5811, 0.9825], ["Nb", 0.513, 0.7091, 0.8348], ["O", 0.1301, 0.1421, 0.4417], ["O", 0.0288, 0.3064, 0.8961], ["O", 0.2949, 0.7916, 0.4865], ["O", 0.1458, 0.054, 0.9614], ["Nb", 0.0254, 0.2132, 0.8485], ["O", 0.8375, 0.4304, 0.8879], ["O", 0.3094, 0.4382, 0.5385], ["Nb", 0.548, 0.6018, 0.9287], ["Nb", 0.7178, 0.6312, 0.7705], ["O", 0.7364, 0.7689, 0.7517], ["Nb", 0.5132, 0.0496, 0.9453], ["O", 0.0713, 0.5871, 0.5984], ["Nb", 0.1211, 0.1726, 0.9325], ["O", 0.3221, 0.8423, 0.9814], ["O", 0.3661, 0.9447, 0.5444], ["O", 0.9933, 0.0278, 0.4812], ["O", 0.1232, 0.631, 0.4534], ["Nb", 0.3741, 0.7666, 0.6288], ["O", 0.6766, 0.1163, 0.6672], ["O", 0.6691, 0.569, 0.7263], ["O", 0.9848, 0.2156, 0.956], ["O", 0.2845, 0.0788, 0.7486], ["O", 0.7346, 0.7121, 0.6734], ["O", 0.5593, 0.9539, 0.703], ["Nb", 0.3579, 0.3445, 0.5023], ["Nb", 0.7961, 0.13, 0.698], ["O", 0.4549, 0.0063, 0.4743], ["O", 0.5727, 0.6346, 0.7946], ["Nb", 0.4629, 0.4882, 0.6314], ["O", 0.7345, 0.5016, 0.8352], ["O", 0.604, 0.6403, 0.8786], ["O", 0.4667, 0.2522, 0.9537], ["O", 0.0753, 0.525, 0.8377], ["O", 0.0016, 0.365, 0.7504], ["O", 0.0481, 0.8289, 0.9381], ["O", 0.9399, 0.4597, 0.4759], ["O", 0.9259, 0.2394, 0.4684], ["Nb", 0.7722, 0.5999, 0.8773], ["O", 0.7613, 0.276, 0.5398], ["Nb", 0.2022, 0.9447, 0.7474], ["O", 0.4317, 0.1291, 0.688], ["O", 0.6067, 0.48, 0.6578], ["O", 0.1687, 0.643, 0.8909], ["O", 0.4092, 0.3396, 0.6466], ["O", 0.7325, 0.0189, 0.8645], ["O", 0.1164, 0.1244, 0.8823], ["Nb", 0.8866, 0.3209, 0.9209], ["Nb", 0.3695, 0.3598, 0.9346], ["Nb", 0.0554, 0.7127, 0.7616], ["O", 0.5628, 0.1145, 0.8991], ["O", 0.3919, 0.7587, 0.5773], ["O", 0.1537, 0.8506, 0.5541], ["Nb", 0.0585, 0.677, 0.8564], ["O", 0.801, 0.9419, 0.702], ["Y", 0.266, 0.522, 0.8519], ["O", 0.7451, 0.3447, 0.4758], ["Nb", 0.9181, 0.5752, 0.5865], ["Nb", 0.8597, 0.3987, 0.7399], ["O", 0.5191, 0.0255, 0.7696], ["O", 0.6051, 0.6455, 0.977], ["Nb", 0.8511, 0.8045, 0.6897], ["O", 0.2367, 0.2628, 0.9421], ["O", 0.8438, 0.5405, 0.7683], ["O", 0.2309, 0.645, 0.5463], ["O", 0.8766, 0.7165, 0.9627], ["Nb", 0.7934, 0.3567, 0.8324], ["O", 0.5062, 0.4604, 0.928], ["O", 0.8248, 0.905, 0.8084], ["O", 0.9244, 0.6448, 0.8823], ["O", 0.723, 0.5614, 0.9265], ["O", 0.2716, 0.2182, 0.5955], ["Nb", 0.7021, 0.1562, 0.8815], ["O", 0.9406, 0.1104, 0.6769], ["O", 0.8368, 0.9501, 0.9557], ["Y", 0.6755, 0.9459, 0.7523], ["O", 0.6481, 0.1596, 0.4574], ["Nb", 0.4421, 0.057, 0.5218], ["O", 0.1511, 0.6519, 0.977], ["O", 0.6069, 0.1035, 0.985], ["O", 0.3398, 0.8965, 0.7261], ["O", 0.8112, 0.2832, 0.7078], ["O", 0.2233, 0.1479, 0.6627], ["O", 0.3189, 0.4556, 0.9689], ["O", 0.9986, 0.2736, 0.5303], ["Nb", 0.2111, 0.52, 0.5753], ["O", 0.0895, 0.9645, 0.6272], ["O", 0.2226, 0.3005, 0.4808], ["O", 0.3275, 0.3913, 0.8863], ["O", 0.4487, 0.6424, 0.6481], ["O", 0.6099, 0.6219, 0.4481], ["O", 0.0783, 0.5627, 0.7624], ["O", 0.7707, 0.3396, 0.7809], ["O", 0.4224, 0.6838, 0.9377], ["Nb", 0.8984, 0.8379, 0.9286], ["Nb", 0.6473, 0.2434, 0.5082], ["O", 0.1219, 0.2696, 0.8154], ["O", 0.5863, 0.1097, 0.5311], ["O", 0.9508, 0.7352, 0.7234], ["O", 0.511, 0.4824, 0.587], ["O", 0.7566, 0.0991, 0.7461], ["Nb", 0.3637, 0.1941, 0.6423], ["O", 0.054, 0.1823, 0.6145], ["O", 0.7602, 0.7058, 0.8318], ["O", 0.5958, 0.8457, 0.8466], ["O", 0.8595, 0.2219, 0.8637], ["O", 0.8846, 0.4757, 0.5483], ["O", 0.9122, 0.7149, 0.5738], ["O", 0.1808, 0.778, 0.7442], ["O", 0.9485, 0.3581, 0.8239], ["O", 0.1998, 0.6903, 0.8196], ["O", 0.8488, 0.4895, 0.6956], ["O", 0.0908, 0.8392, 0.852], ["Nb", 0.4249, 0.027, 0.7303], ["O", 0.9893, 0.0715, 0.8258], ["O", 0.9039, 0.8916, 0.8755], ["O", 0.6457, 0.9291, 0.6238], ["O", 0.1251, 0.3881, 0.5745], ["O", 0.4685, 0.1101, 0.6172], ["O", 0.4018, 0.4109, 0.4576], ["Nb", 0.0852, 0.0729, 0.6602], ["O", 0.4071, 0.6236, 0.8561], ["Nb", 0.9786, 0.9197, 0.821], ["O", 0.3674, 0.1879, 0.5188], ["O", 0.3698, 0.0517, 0.9537], ["O", 0.4077, 0.8009, 0.812], ["O", 0.9789, 0.7238, 0.8085], ["Nb", 0.2654, 0.8278, 0.8332], ["O", 0.1393, 0.1303, 0.5339], ["Y", 0.0675, 0.7961, 0.6055], ["O", 0.8163, 0.5543, 0.6258], ["Nb", 0.7291, 0.5574, 0.6724], ["Nb", 0.0874, 0.4292, 0.7947], ["Nb", 0.2831, 0.8002, 0.5379], ["O", 0.7645, 0.2205, 0.9263], ["O", 0.527, 0.3302, 0.5127], ["O", 0.9355, 0.8109, 0.6492], ["Nb", 0.8819, 0.3605, 0.5087], ["O", 0.2287, 0.9456, 0.8027], ["O", 0.0402, 0.9015, 0.774], ["O", 0.2333, 0.4387, 0.7978], ["O", 0.2955, 0.8489, 0.8823], ["Nb", 0.0532, 0.162, 0.4897], ["O", 0.2258, 0.7611, 0.6328], ["O", 0.5486, 0.9054, 0.9505], ["Nb", 0.7481, 0.8536, 0.8543], ["O", 0.4269, 0.9008, 0.6445], ["O", 0.1146, 0.9918, 0.7065], ["O", 0.8786, 0.4005, 0.9664], ["O", 0.3009, 0.5175, 0.615], ["Y", 0.2389, 0.762, 0.9347], ["Nb", 0.557, 0.0049, 0.6502], ["O", 0.6662, 0.2672, 0.8474], ["O", 0.7609, 0.7703, 0.9005], ["Nb", 0.1311, 0.2323, 0.5752]]}, "structure_after_r2scan": {"lattice_angstrom": [[12.219, 0.0, 0.0], [0.0, 12.219, 0.0], [0.0, 0.0, 35.747]], "sites_fractional": [["In", 0.0174, 0.9982, 0.4211], ["In", 0.2298, 0.2426, 0.4195], ["In", 0.0148, 0.5135, 0.4299], ["In", 0.2433, 0.7063, 0.4373], ["In", 0.5165, 0.0398, 0.434], ["In", 0.7638, 0.2288, 0.4286], ["In", 0.5343, 0.5109, 0.4267], ["In", 0.7212, 0.7238, 0.4173], ["As", 0.1162, 0.3823, 0.3818], ["As", 0.3791, 0.1282, 0.3848], ["As", 0.1446, 0.8596, 0.3888], ["As", 0.3802, 0.6196, 0.3877], ["As", 0.638, 0.3651, 0.386], ["As", 0.8783, 0.1136, 0.3813], ["As", 0.6146, 0.889, 0.3889], ["As", 0.8805, 0.6245, 0.3843], ["In", 0.9982, 0.2497, 0.3406], ["In", 0.2512, 0.9973, 0.343], ["In", 0.005, 0.7544, 0.3427], ["In", 0.2537, 0.5033, 0.3422], ["In", 0.5039, 0.2553, 0.3419], ["In", 0.7448, 0.995, 0.341], ["In", 0.4944, 0.7512, 0.3437], ["In", 0.7505, 0.4978, 0.342], ["As", 0.125, 0.125, 0.2991], ["As", 0.375, 0.375, 0.2991], ["As", 0.125, 0.625, 0.2991], ["As", 0.375, 0.875, 0.2991], ["As", 0.625, 0.125, 0.2991], ["As", 0.875, 0.375, 0.2991], ["As", 0.625, 0.625, 0.2991], ["As", 0.875, 0.875, 0.2991], ["In", 0.0, 0.0, 0.2564], ["In", 0.25, 0.25, 0.2564], ["In", 0.0, 0.5, 0.2564], ["In", 0.25, 0.75, 0.2564], ["In", 0.5, 0.0, 0.2564], ["In", 0.75, 0.25, 0.2564], ["In", 0.5, 0.5, 0.2564], ["In", 0.75, 0.75, 0.2564], ["As", 0.125, 0.375, 0.2136], ["As", 0.375, 0.125, 0.2136], ["As", 0.125, 0.875, 0.2136], ["As", 0.375, 0.625, 0.2136], ["As", 0.625, 0.375, 0.2136], ["As", 0.875, 0.125, 0.2136], ["As", 0.625, 0.875, 0.2136], ["As", 0.875, 0.625, 0.2136], ["In", 0.0, 0.25, 0.1709], ["In", 0.25, 0.0, 0.1709], ["In", 0.0, 0.75, 0.1709], ["In", 0.25, 0.5, 0.1709], ["In", 0.5, 0.25, 0.1709], ["In", 0.75, 0.0, 0.1709], ["In", 0.5, 0.75, 0.1709], ["In", 0.75, 0.5, 0.1709], ["As", 0.125, 0.125, 0.1282], ["As", 0.375, 0.375, 0.1282], ["As", 0.125, 0.625, 0.1282], ["As", 0.375, 0.875, 0.1282], ["As", 0.625, 0.125, 0.1282], ["As", 0.875, 0.375, 0.1282], ["As", 0.625, 0.625, 0.1282], ["As", 0.875, 0.875, 0.1282], ["In", 0.0011, 0.9993, 0.0844], ["In", 0.2509, 0.2474, 0.0855], ["In", 0.0, 0.4982, 0.0872], ["In", 0.2504, 0.7522, 0.0842], ["In", 0.5027, 0.9966, 0.0849], ["In", 0.7414, 0.258, 0.0849], ["In", 0.5049, 0.4973, 0.0829], ["In", 0.7507, 0.7473, 0.0847], ["As", 0.1242, 0.3792, 0.043], ["As", 0.3728, 0.1204, 0.0431], ["As", 0.1239, 0.876, 0.0408], ["As", 0.3922, 0.6407, 0.0432], ["As", 0.6453, 0.3942, 0.0365], ["As", 0.8654, 0.1252, 0.0433], ["As", 0.6197, 0.8626, 0.0411], ["As", 0.881, 0.6214, 0.0429], ["In", 0.9626, 0.2849, 0.0077], ["In", 0.2693, 0.9804, 0.9965], ["In", 0.0273, 0.7227, 0.9982], ["In", 0.243, 0.5298, 0.0091], ["In", 0.5267, 0.2374, 0.0095], ["In", 0.7462, 0.9906, 0.0011], ["In", 0.4876, 0.772, 0.9864], ["In", 0.7779, 0.5608, 0.9809], ["Nb", 0.5318, 0.688, 0.8305], ["O", 0.1116, 0.1397, 0.4446], ["O", 0.0235, 0.2763, 0.8926], ["O", 0.2978, 0.7545, 0.4898], ["O", 0.1476, 0.0411, 0.96], ["Nb", 0.0264, 0.1779, 0.8444], ["O", 0.8348, 0.4029, 0.8838], ["O", 0.3097, 0.455, 0.5365], ["Nb", 0.5548, 0.5856, 0.9278], ["Nb", 0.7403, 0.5872, 0.7711], ["O", 0.7735, 0.7196, 0.7507], ["Nb", 0.52, 0.0452, 0.9451], ["O", 0.068, 0.5016, 0.6015], ["Nb", 0.1224, 0.1567, 0.9299], ["O", 0.3252, 0.8285, 0.9781], ["O", 0.3629, 0.9293, 0.5426], ["O", 0.9756, 0.9962, 0.479], ["O", 0.113, 0.6223, 0.4535], ["Nb", 0.4048, 0.7278, 0.6269], ["O", 0.7285, 0.0582, 0.6661], ["O", 0.6886, 0.5226, 0.7273], ["O", 0.9936, 0.2092, 0.9564], ["O", 0.3419, 0.032, 0.7505], ["O", 0.7538, 0.6682, 0.6757], ["O", 0.6067, 0.8983, 0.7033], ["Nb", 0.3687, 0.3632, 0.5005], ["Nb", 0.8478, 0.0839, 0.6958], ["O", 0.4188, 0.0481, 0.4806], ["O", 0.5871, 0.6083, 0.791], ["Nb", 0.4787, 0.4385, 0.6291], ["O", 0.7463, 0.4782, 0.8281], ["O", 0.604, 0.6058, 0.8751], ["O", 0.4731, 0.235, 0.9531], ["O", 0.0903, 0.4905, 0.8368], ["O", 0.0248, 0.3303, 0.7476], ["O", 0.0521, 0.8094, 0.9381], ["O", 0.934, 0.428, 0.4706], ["O", 0.8949, 0.203, 0.4686], ["Nb", 0.7764, 0.5707, 0.8746], ["O", 0.7548, 0.2477, 0.5386], ["Nb", 0.2507, 0.9036, 0.7456], ["O", 0.4858, 0.0813, 0.6886], ["O", 0.618, 0.4344, 0.6581], ["O", 0.1801, 0.6189, 0.8878], ["O", 0.4374, 0.2825, 0.6421], ["O", 0.7363, 0.9926, 0.8601], ["O", 0.1124, 0.0971, 0.8811], ["Nb", 0.8894, 0.3032, 0.9197], ["Nb", 0.3747, 0.3426, 0.9347], ["Nb", 0.0876, 0.6785, 0.7622], ["O", 0.5746, 0.0997, 0.898], ["O", 0.4089, 0.7347, 0.5746], ["O", 0.1631, 0.8357, 0.5553], ["Nb", 0.0644, 0.6434, 0.854], ["O", 0.8519, 0.8925, 0.6993], ["Y", 0.2795, 0.5001, 0.8487], ["O", 0.7288, 0.3289, 0.4758], ["Nb", 0.9222, 0.532, 0.5864], ["Nb", 0.8822, 0.3586, 0.7362], ["O", 0.5745, 0.9818, 0.7688], ["O", 0.616, 0.6386, 0.9742], ["Nb", 0.8839, 0.7495, 0.688], ["O", 0.2419, 0.2447, 0.9361], ["O", 0.8672, 0.497, 0.7666], ["O", 0.2165, 0.6324, 0.5654], ["O", 0.8849, 0.6893, 0.9602], ["Nb", 0.8013, 0.3283, 0.8258], ["O", 0.5109, 0.4464, 0.9329], ["O", 0.8387, 0.8694, 0.8067], ["O", 0.9291, 0.611, 0.8794], ["O", 0.7274, 0.5381, 0.9242], ["O", 0.3418, 0.1186, 0.5883], ["Nb", 0.7096, 0.1326, 0.8756], ["O", 0.9921, 0.0753, 0.6746], ["O", 0.8384, 0.9239, 0.9558], ["Y", 0.7293, 0.9019, 0.7514], ["O", 0.6406, 0.1358, 0.4593], ["Nb", 0.4138, 0.0712, 0.5319], ["O", 0.1564, 0.6356, 0.9756], ["O", 0.6127, 0.0965, 0.9859], ["O", 0.386, 0.8512, 0.7248], ["O", 0.8462, 0.2381, 0.7043], ["O", 0.2828, 0.0836, 0.659], ["O", 0.3195, 0.4301, 0.9706], ["O", 0.9877, 0.2545, 0.5251], ["Nb", 0.2189, 0.4832, 0.58], ["O", 0.1156, 0.9079, 0.6309], ["O", 0.2587, 0.3168, 0.4694], ["O", 0.3465, 0.3827, 0.8861], ["O", 0.4745, 0.5972, 0.6418], ["O", 0.6278, 0.6304, 0.4484], ["O", 0.104, 0.5271, 0.7614], ["O", 0.7818, 0.3015, 0.7751], ["O", 0.4295, 0.6699, 0.9352], ["Nb", 0.9022, 0.814, 0.9282], ["Nb", 0.6392, 0.2178, 0.5084], ["O", 0.1283, 0.2334, 0.813], ["O", 0.5635, 0.1004, 0.5361], ["O", 0.9862, 0.6905, 0.7227], ["O", 0.5239, 0.4309, 0.5843], ["O", 0.8177, 0.0523, 0.7445], ["Nb", 0.4205, 0.1311, 0.6415], ["O", 0.129, 0.1283, 0.6119], ["O", 0.7631, 0.679, 0.8307], ["O", 0.605, 0.8194, 0.8483], ["O", 0.8612, 0.1878, 0.8532], ["O", 0.8751, 0.4504, 0.5454], ["O", 0.9467, 0.6692, 0.5728], ["O", 0.2135, 0.742, 0.7433], ["O", 0.9573, 0.3306, 0.8204], ["O", 0.203, 0.6616, 0.8147], ["O", 0.8656, 0.4492, 0.6928], ["O", 0.0959, 0.8046, 0.8522], ["Nb", 0.478, 0.9788, 0.7302], ["O", 0.0033, 0.0344, 0.8217], ["O", 0.9089, 0.8662, 0.8751], ["O", 0.6986, 0.8624, 0.6251], ["O", 0.1776, 0.326, 0.5729], ["O", 0.5338, 0.0538, 0.618], ["O", 0.4317, 0.4601, 0.4683], ["Nb", 0.1328, 0.0274, 0.6575], ["O", 0.4015, 0.628, 0.8495], ["Nb", 0.996, 0.8817, 0.8183], ["O", 0.3341, 0.2072, 0.5283], ["O", 0.376, 0.0393, 0.9523], ["O", 0.4328, 0.787, 0.8066], ["O", 0.9897, 0.685, 0.8068], ["Nb", 0.2923, 0.7858, 0.8311], ["O", 0.1347, 0.1037, 0.5297], ["Y", 0.1004, 0.7434, 0.6037], ["O", 0.8156, 0.5171, 0.6244], ["Nb", 0.7392, 0.5153, 0.6726], ["Nb", 0.1029, 0.3949, 0.7933], ["Nb", 0.2934, 0.7849, 0.54], ["O", 0.7794, 0.1929, 0.9206], ["O", 0.5188, 0.3065, 0.5113], ["O", 0.9656, 0.7369, 0.6471], ["Nb", 0.8702, 0.3385, 0.5058], ["O", 0.245, 0.9016, 0.8012], ["O", 0.0574, 0.8573, 0.7726], ["O", 0.2488, 0.4001, 0.7983], ["O", 0.3057, 0.8239, 0.8795], ["Nb", 0.0275, 0.1335, 0.4901], ["O", 0.2595, 0.7253, 0.6365], ["O", 0.559, 0.9015, 0.951], ["Nb", 0.7595, 0.8283, 0.8534], ["O", 0.4713, 0.8537, 0.6448], ["O", 0.1636, 0.9588, 0.7074], ["O", 0.8786, 0.387, 0.9642], ["O", 0.3151, 0.4679, 0.618], ["Y", 0.2417, 0.744, 0.9323], ["Nb", 0.6122, 0.9447, 0.6501], ["O", 0.6709, 0.2467, 0.8429], ["O", 0.7675, 0.74, 0.8987], ["Nb", 0.203, 0.1771, 0.5704]]}, "definitions": "The barrier for holes is the channel's valence edge less the insulator's, and that for electrons is the insulator's conduction edge less the channel's. By our own rule, the glass's valence edge passes over one filled level for every 20 anions, which in oxides usually puts it 0.2 to 0.7 eV under the highest, and with nitrogen can put it further. Its conduction edge passes over up to as many empty levels that are spread over fewer than ten atoms.", "run_times": ["r²SCAN and HSE06 on the channel's crystal in our DFT code (8 atoms): 52 s on 16 vCPUs (AMD EPYC).", "melt, quench and vibrations of the glass with PET-MAD, 6 runs (102 atoms): 856 to 2,174 s each on 4 vCPUs (AMD EPYC, Intel Xeon).", "r²SCAN relaxation of the glass in our DFT code, 6 runs (102 atoms): 284 to 1,594 s each on 16 vCPUs (Intel Xeon).", "levels of the glass in our DFT code, once with HSE06 and twice with dielectric-dependent PBE0, 6 runs (102 atoms): 407 to 1,125 s each on 16 vCPUs (AMD EPYC, Intel Xeon).", "melt and quench of the insulator on the channel with PET-MAD, 10 runs (243 atoms): 661 to 1,520 s each on 16 vCPUs (AMD EPYC, Intel Xeon).", "r²SCAN relaxation of the stack in our DFT code, 10 runs (243 atoms): 390 to 899 s each on 16 vCPUs (AMD EPYC, Intel Xeon)."]}